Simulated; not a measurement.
{"formula": "Lu2WO6", "space_group": "P2/c", "property": "point defect", "of": {"defect": "Cl on O's site", "site": ["O", "4g", 0.3476, 0.0332, 0.0696]}, "method": {"name": "HSE06 supercell at one k-point, with the atoms held where r²SCAN left them after a search in PBEsol, and corrected for its size", "program": "VASP 6.6.1, with our DFT code for the band gap and the permittivities, and pydefect 0.10.1 for the correction"}, "notes": ["Only the nearest neighbours are listed, so longer bonds may be left out.", "In such a compound of W, HSE06's gap may be too wide as well as too narrow, and the levels' depths err with it.", "The remaining notes are on the crystal's structure and ground state.", "In a wide-gap oxide of Ti, V, Nb, Ta, Mo or W, the gap in r²SCAN is typically 0 to 15% below the measured edge of absorption, by our tests.", "With spin–orbit coupling a gap in r²SCAN is usually too narrow, so it needn't be nearer the real one than the gap without."], "caution": "Some of these results are doubtful; see the notes after them.", "values": {"host_band_gap_eV": 4.71, "stable_charges": [1, 0], "transition_levels": [{"charges": "+1/0", "above_valence_band_eV": 3.78, "below_conduction_band_eV": 0.94}]}, "structure": {"cell": {"a": 7.536, "b": 5.258, "c": 11.195, "beta": 104.74}, "sites": [["Lu", "2e", 0, 0.1833, 0.25], ["Lu", "2f", 0.5, 0.2395, 0.25], ["Lu", "4g", 0.2963, 0.3167, 0.9213], ["W", "4g", 0.2213, 0.2438, 0.6132], ["O", "4g", 0.012, 0.142, 0.8863], ["O", "4g", 0.1326, 0.3466, 0.4499], ["O", "4g", 0.2105, 0.4827, 0.2291], ["O", "4g", 0.2894, 0.036, 0.7744], ["O", "4g", 0.3476, 0.0332, 0.0696], ["O", "4g", 0.4396, 0.4588, 0.604]], "relaxed_in": "r²SCAN", "starting_structure": "a measured one from the Crystallography Open Database"}, "ground_state": {"method": "r²SCAN", "program": "our DFT code", "energy_above_hull_meV_per_atom": 0, "magnetic_order": "none"}, "notes_on_the_results": {"notes": ["Charges from +1 to −1 were calculated, in a supercell of 72 atoms whose images lie 9.2 Å apart. There, at one mean-value k-point, away from Γ, VASP relaxed twelve defect structures with PBEsol, and then, with r²SCAN, the best at each charge that the defect held. A relaxation stops, often at its first step in the second functional, once it is predicted to gain under 4 meV more in the first or 8 meV in the second, and that gain is counted. One that runs out of steps may have up to 50 meV left. The size correction (after Kumagai and Oba) uses a static permittivity of 16 to 29 by axis. Of three sites it is on the one that is lowest at a charge of +1, by 0.37 and 0.81 eV in PBEsol. Its other charges were started only there, and on another site its levels may differ. Of the six sites that O has, only three were calculated.", "VASP then ran HSE06 on two of the defect's structures and on the perfect cell, with the atoms held. Those are the states that were stable in r²SCAN or might become so, and the hybrid hasn't tested any other charge. The valence-band top is the perfect cell's highest level, moved by r²SCAN's step from its k-point to the true top, and the gap of 4.7 eV is HSE06's by our DFT code. These values leave out spin–orbit coupling, which narrows the ground state's gap by 0.16 eV.", "As the Fermi level rises through the gap, the defect's charge goes from +1 to 0. (+1/0) lies 3.78 eV above the valence-band top and 0.94 eV below the conduction-band bottom. No negative state was found to be stable in the gap.", "Counting from the valence-band top, the study from r²SCAN's energies, in the same gap, has (+1/0) at 3.85 eV.", "At a charge of +1, it has 1 W at 2.45 Å, 3 Lu at 2.47 to 2.80 Å and 7 O at 2.66 to 2.91 Å, where O had 1 W at 1.87 Å, 2 Lu at 2.19 to 2.32 Å and 5 O at 2.47 to 2.87 Å, and lies 0.6 Å off the site. At a charge of 0, with one unpaired electron and 82% of the atoms' spin on one W, it has 1 W at 2.44 Å, 3 Lu at 2.46 to 2.79 Å and 7 O at 2.68 to 2.92 Å, where O had 1 W at 1.87 Å, 2 Lu at 2.19 to 2.32 Å and 5 O at 2.47 to 2.87 Å, and lies 0.6 Å off the site.", "At a charge of −1 the extra electrons spread widely from each of the search's usual starting structures that settled in PBEsol, whose conduction band lies too low. So four distorted starting structures were relaxed again at a k-point where that band lies 0.06 eV higher. None gave a settled structure with those electrons localised in the gap. A DX centre isn't ruled out.", "The remaining notes are on the crystal's structure and ground state.", "Learned potentials relaxed some other structures of this formula and put them higher, and DFT didn't calculate them, so one may still be lower.", "The ground state's band edges weren't searched for again with spin–orbit coupling, so its gap with that may be too wide."], "on_the_method": {"known_error": "Twenty donors' levels were 0.13 eV from measured ones on average, but the eight deeper than 0.1 eV were 0.3 off and the worst 1.2."}}, "run_times": {"this_property": ["Our DFT code, r²SCAN single point (36 atoms, 24 k-points): 49 s on 4 vCPUs (Intel Xeon Platinum 8488C).", "Our DFT code, HSE06 single point with band energies (36 atoms, 12 k-points, bands at 3 k-points): 3.9 min on 16 vCPUs (AMD EPYC).", "Our DFT code, r²SCAN single point with band energies (36 atoms, 50 k-points, bands at 4 k-points): 32 s on 4 vCPUs (Intel Xeon 6975P-C).", "Our DFT code, r²SCAN DFPT Γ-point phonons, permittivity and Born charges with their ground state (36 atoms, 24 k-points, further k-points of its own for the field's response): 1.8 min on 16 vCPUs (AMD EPYC).", "pydefect, finite-size charge corrections, 13 runs: 2 to 3 s each on 4 vCPUs (AMD EPYC), summing to 33 s.", "Its runs, timed or not, include those on the perfect crystal, and the semilocal search for the defect's structures."]}}